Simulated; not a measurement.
{"formula": "HoFeO3", "space_group": "Pnma", "property": "the electronic and static permittivities, Born charges and optical vibrations at Γ", "method": {"name": "the dielectric response, starting from the crystal as relaxed in PBE", "program": "our DFT code", "run_in": "PBE", "as_run": ["Our DFT code calculated the response to a field and the vibrations at Γ by perturbation theory in PBE, for the relaxed crystal, in its magnetic order."], "by_quantity": ["birefringence: PBE, of the electrons alone, at long wavelengths; in size", "refractive index: PBE, of the electrons alone, at long wavelengths"], "in_general": "Perturbation theory gives the electronic permittivity and, except in most magnets, the Born charges. Where it can't take the ground state's functional, another stands in. Harmonic vibrations give the ions' part. Against measurements, r²SCAN's electronic permittivity was typically 5% off (HSE06's 2%), at worst 31% high or 66% low, and the top frequency 3%. Across 120 crystals, r²SCAN's static permittivity was typically 4% off below 20, and 21% above. Our DFT code gives the electrons' response and force constants. A repeat uses VASP. Our own scripts take slopes where runs give only forces or Berry phases, impose symmetry and sum rules, find the modes, and apply Gonze and Lee's formulas.", "caveats": ["In our tests r²SCAN's ε∞ was 7% above measurement in GaAs, but 29% in Cu₂O, whose band edge has d states.", "Our PAW files hold the 4f electrons of Ho in the core, as those of a trivalent ion, so its 4f moments and levels are left out unless a method treats that shell by name."]}, "notes": ["Our DFT code calculated the response to a field and the vibrations at Γ by perturbation theory in PBE, for the relaxed crystal, in its magnetic order."], "caution": "Some of these results are doubtful; see the notes after them.", "structure": {"cell": {"a": 5.644, "b": 7.623, "c": 5.26}, "sites": [["Ho", "4c", 0.074, 0.25, 0.4784], ["Fe", "4a", 0, 0, 0], ["O", "4c", 0.4578, 0.25, 0.6171], ["O", "8d", 0.1929, 0.5596, 0.6922]], "relaxed_in": "PBE", "starting_structure": "a measured one from the Crystallography Open Database"}, "values": {"electronic_permittivity": 11.76, "static_permittivity": 53.0, "refractive_index": 3.429, "birefringence": 0.224, "lowest_optical_vibration_at_Γ_in_cm⁻¹": 63, "highest_vibration_at_Γ_without_the_longitudinal_shift_in_cm⁻¹": 545, "highest_vibration_at_Γ_with_the_longitudinal_shift_in_cm⁻¹": 548}, "notes_on_the_results": {"notes": ["Electronic permittivity ε∞, with the ions held: 12.47 along a, 11.86 along b and 10.94 along c, with a mean of 11.76. Well below the gap and above the vibrations, the mean gives a refractive index of 3.429, and the birefringence is 0.224. In PBE, whose gaps are usually too narrow, the least direct gap is only 0.56 eV, so the index and the figures that follow from it may be too large. In our tests r²SCAN's ε∞ was 7% above measurement in GaAs, but 29% in Cu₂O, whose band edge has d states.", "Born charges in e, as means over directions: Ho +3.87 (principal values +3.60, +3.71 and +4.29), Fe +5.04, O1 −2.98 (principal values −3.87, −2.95 and −2.12), O2 −2.97 (principal values −4.01, −2.55 and −2.34).", "Static permittivity, with the ions free and the cell held: 54.3 along a, 57.8 along b and 47.0 along c, with a mean of 53.0. Of the 41.3 that the ions add to the mean, 6.92 comes from the vibration at 192 cm⁻¹ (kinetic energy 60% Fe and 35% O), 6.37 from that at 204 cm⁻¹ (67% O, 19% Fe and 14% Ho) and 4.57 from that at 131 cm⁻¹ (45% O, 27% Ho and 27% Fe). The lowest vibration that adds 0.1 or more is at 91 cm⁻¹ (74% Ho and 23% Fe), and adds 0.54. The polar vibrations' mean frequency, weighted by what each adds and taken over inverse squares, is 181 cm⁻¹.", "Optical vibrations at Γ, without the longitudinal shift, run from 63 to 545 cm⁻¹, and number 57. The lowest one's kinetic energy is 77% Ho, 13% O and 10% Fe, and the highest one's 100% O. With the field that a long polar wave brings, the highest frequency in any direction is 548 cm⁻¹, and that vibration's kinetic energy is 89% O."], "on_the_method": {"caveats": ["In PBE, whose gaps are usually too narrow, the least direct gap is only 0.56 eV, so the index and the figures that follow from it may be too large."]}}, "run_times": {"this_calculation": ["Our DFT code, PBE DFPT Γ-point phonons, permittivity and Born charges with their ground state (20 atoms, 180 k-points, 960-point k-mesh for the field's response in a reduced basis, spin-polarised): 71 min on 16 vCPUs (Intel Xeon)."]}}